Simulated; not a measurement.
{"formula": "TiOCl", "space_group": "Pmmn", "property": "relaxed structure and ground state", "method": {"name": "rVV10", "program": "VASP 6.6.1", "in_general": "The crystal is relaxed with density functional theory in VASP, a plane-wave PAW code, using rVV10, a nonlocal van der Waals functional, with spin. DFT starts from a learned potential's guess (PET-MAD or PET-OMat) where that lies near the starting structure, and from the starting structure too where the guess goes far. A few collinear magnetic orders are tried wherever a moment survives, and the relaxation keeps the starting symmetry unless such an order lowers it. All this is at 0 K, for perfectly ordered crystals, without zero-point energy, spin–orbit coupling or a Hubbard U. VASP gives the energies, forces and stresses, and our own optimiser moves the atoms and the cell, with the stress corrected for the finite cutoff."}, "values": {"volume_Å3_per_atom": 16.38, "density_g_per_cm3": 3.36, "formation_energy_eV_per_atom": -2.506, "band_gap_eV": 0.0, "magnetic_order": "none"}, "structure": {"origin_choice": 2, "cell": {"a": 3.275, "b": 4.019, "c": 7.465}, "sites": [["Ti", "2a", 0.25, 0.25, 0.0963], ["O", "2b", 0.25, 0.75, 0.0804], ["Cl", "2b", 0.25, 0.75, 0.6632]], "relaxed_in": "rVV10", "starting_structure": "a measured one from the Crystallography Open Database", "before_relaxation": {"space_group": "Pmmn", "origin_choice": 2, "cell": {"a": 3.361, "b": 3.786, "c": 8.045}, "sites": [["Ti", "2a", 0.25, 0.25, 0.1193], ["O", "2b", 0.25, 0.75, 0.0554], ["Cl", "2b", 0.25, 0.75, 0.668]]}}, "measured": ["Measured at an unlisted temperature: a = 3.361 Å, b = 3.786 Å and c = 8.045 Å (Zhurnal Neorganicheskoi Khimii 35, 1945, 1990; COD 1534961). The relaxed volume is 4.0% smaller. In the measured cell, the relaxed fractional coordinates put every atom within 0.21 Å of its measured place."], "notes_on_the_results": {"notes": ["Relaxed TiOCl: space group Pmmn, 6 atoms in the primitive cell, 16.38 Å³ per atom, 3.36 g/cm³", "Neighbours: Ti has 4 O (2 at 2.01 and 2 at 2.10 Å) and 2 Cl at 2.43 Å [TiO₄Cl₂ octahedron, angles 85 to 102°]. O has 4 Ti (2 at 2.01 and 2 at 2.10 Å). Cl has 2 Ti at 2.43 Å (85° apart). The shortest Ti–Ti distance is 2.96 Å.", "The strongest bonds, judged by their lengths, form layers, and the shortest contact between those is Cl–Cl at 3.56 Å.", "DFT ends in this structure both from the starting structure and from a learned potential's guess.", "Formation energy: −2.506 eV per atom, from hcp Ti (space group P6_3/mmc), O₂ molecules and Cl₂ molecules.", "Magnetism: no moments.", "This is the lowest state found from 11 collinear starts. On the structure relaxed from parallel spins, rougher runs with fewer k-points give the states these energies in meV per Ti, by the share of Ti–Ti pairs that are opposed: parallel (0.2 μB on Ti), −3.9; none at 2.97 Å, none at 4.03 Å and all at 6.56 Å (0.2 μB on Ti), −2.9; half at 2.97 Å, all at 4.03 Å and half at 6.56 Å (0.2 μB on Ti), −0.8; no moments, 0. With each relaxed and with the full k-points, the lowest of them loses its moments.", "Band gap (rVV10): none, so it is a metal. The density of states at the Fermi level, averaged over about 0.1 eV, is 0.60 per eV per atom."]}, "run_times": {"this_calculation": ["VASP, rVV10 single point, 31 runs (light settings): from 24 s (6 atoms, 128 k-points) to 3.9 min (12 atoms, 64 k-points, spin-polarised) on 16 vCPUs, summing to 50 min.", "VASP, rVV10 single point, 2 runs (24 atoms, 32 k-points, spin-polarised, light settings): 3.6 to 3.9 min each on 32 vCPUs (Intel Xeon).", "The learned potential PET-OMat, finite-difference Hessian to precondition DFT's relaxation, 22 runs: from 9 s (6 atoms) to 20 s (24 atoms) on 4 vCPUs, summing to 4.3 min.", "VASP, rVV10 relaxation, 19 runs: from 3.1 min (6 atoms, 448 k-points, 4 steps) to 33 min (12 atoms, 108 k-points, spin-polarised, 9 steps) on 16 vCPUs, summing to 3.6 h.", "VASP, rVV10 relaxation, 3 runs (24 atoms, 54 k-points): from 12 min (4 steps) to 50 min (spin-polarised, 10 steps) on 32 vCPUs (Intel Xeon), summing to 1.8 h.", "VASP, rVV10 single point with band energies (6 atoms, 432 k-points, bands at 212 k-points): 2.2 min on 16 vCPUs (Intel Xeon).", "Together these used 133 vCPU-hours."]}}